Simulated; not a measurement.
{"formula": "InV(PO4)2", "space_group": "C2/m", "property": "band gap", "method": {"name": "HSE06, without phonons or spin–orbit coupling", "program": "dft", "known_error": "In our tests on seven magnetic oxides of Ti or V, HSE06's gap was 0.9 to 2.2 eV wider than the measured one."}, "notes": ["Whether the gap is direct is judged in the zone of the magnetic cell, which is twice as large as the crystal's primitive cell and folds its bands.", "Excitations within a partly filled d shell can absorb light far below this gap.", "HSE06 with spin–orbit coupling isn't set up here for magnets.", "Spin–orbit coupling, which is left out, may change this gap.", "The remaining notes are on the crystal's structure and ground state.", "r²SCAN+U can choose the wrong magnetic order, or give one to a crystal that really has none."], "structure": {"cell": {"a": 7.902, "b": 5.276, "c": 6.592, "beta": 89.67}, "sites": [["In", "2a", 0, 0, 0], ["V", "2c", 0, 0, 0.5], ["P", "4i", 0.3521, 0, 0.2575], ["O", "4i", 0.2394, 0, 0.4448], ["O", "4i", 0.2598, 0, 0.0565], ["O", "8j", 0.0338, 0.2578, 0.736]], "relaxed_in": "r²SCAN+U (U = 1 eV on V)", "starting_structure": "a guess, made by putting other elements into another crystal's structure, and relaxing or resizing it with learned potentials"}, "values": {"band_gap_eV": 3.46, "gap_type": "direct", "least_direct_gap_eV": 3.46, "band_gap_with_spin_orbit_eV": null, "sizes_of_the_largest_moments_within_atomic_spheres_μB": {"V": 1.53}}, "ground_state": {"method": "r²SCAN+U", "program": "dft", "energy_above_hull_meV_per_atom": 0, "band_gap_eV": 1.73, "magnetic_order": "antiferromagnetic"}, "run_times": {"this_property": ["HSE06 single point (24 atoms, 32 k-points, spin-polarised): 60 s on 16 vCPUs (AMD EPYC)."]}}